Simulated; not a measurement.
{"formula": "BaPb2MnBr8", "space_group": "P2/m", "property": "electric field gradients and quadrupole couplings", "method": {"name": "r²SCAN+U+rVV10 (U = 1.7 eV on Mn)", "program": "dft", "known_error": "In our tests on 74 crystals, none a known magnet or with a U, 83 quadrupole couplings lay typically 10% from the measured ones, but small ones can be far off, and in four salts with nearly degenerate d orbitals Fe's Mössbauer splittings were mostly 1.6 to 3 times too large."}, "notes": ["The gradients are for atoms at rest. Vzz is the tensor's principal value of largest size. A coupling is the size of eQVzz/h, for the isotope's tabulated quadrupole moment Q (Stone, IAEA, INDC(NDS)-0833, 2021). A site's number counts its element's sites in the structure's order.", "Spin–orbit coupling is left out, which can move the gradients at and beside Pb. In our tests it moved some heavy elements' by next to nothing, and Bi's in Bi₂Se₃ by over half.", "We haven't compared a gradient at Pb with measurement, so the known error doesn't cover it.", "The gradients are those of the magnetic state, whose order, uneven filling of the orbitals or slight distortion can give a site a gradient or an asymmetry that the structure's symmetry forbids. Where it makes a site's atoms differ, the largest is given. An NQR line leaves out the hyperfine field of that order, which would split it.", "The remaining notes are on the crystal's structure and ground state.", "In our tests on five chlorides and bromides, the gap in r²SCAN with a U was up to 1.5 eV too narrow.", "With spin–orbit coupling a gap in r²SCAN+U+rVV10 is usually too narrow, so it needn't be nearer the real one than the gap without.", "r²SCAN+U+rVV10 can choose the wrong magnetic order, or give one to a crystal that really has none."], "caution": "Some of these results are doubtful; see the notes after them.", "values": {"sites": {"Ba": {"Vzz_1e21_V_per_m2": 7.13, "asymmetry": 0.6, "isotope": "137Ba", "quadrupole_coupling_size_MHz": 40.7, "highest_NQR_line_MHz": 21.5}, "Pb": {"Vzz_1e21_V_per_m2": 3.74, "asymmetry": 0.78}, "Mn": {"Vzz_1e21_V_per_m2": 1.64, "asymmetry": 0.17, "isotope": "55Mn", "quadrupole_coupling_size_MHz": 13.1, "highest_NQR_line_MHz": 3.89}, "Br1": {"Vzz_1e21_V_per_m2": -10.6, "asymmetry": 0.89, "Vzz_axis": "at 82° to its shortest bond (to Pb)", "isotope": "79Br", "quadrupole_coupling_size_MHz": 78.8, "highest_NQR_line_MHz": 44.3}, "Br2": {"Vzz_1e21_V_per_m2": -20.1, "asymmetry": 0.81, "Vzz_axis": "at 76° to its shortest bond (to Mn)", "isotope": "79Br", "quadrupole_coupling_size_MHz": 150, "highest_NQR_line_MHz": 82.9}, "Br3": {"Vzz_1e21_V_per_m2": 16.8, "asymmetry": 0.72, "Vzz_axis": "at 21° to its shortest bond (to Mn)", "isotope": "79Br", "quadrupole_coupling_size_MHz": 126, "highest_NQR_line_MHz": 68.1}}}, "structure": {"cell": {"a": 6.712, "b": 8.98, "c": 6.945, "beta": 90.67}, "sites": [["Ba", "1a", 0, 0, 0], ["Pb", "2l", 0.5, 0.2679, 0.5], ["Mn", "1b", 0, 0.5, 0], ["Br", "2m", 0.2566, 0, 0.6213], ["Br", "2n", 0.2252, 0.5, 0.6696], ["Br", "4o", 0.2426, 0.2873, 0.1408]], "relaxed_in": "r²SCAN+U+rVV10 (U = 1.7 eV on Mn)", "starting_structure": "a calculated one from the Alexandria database"}, "ground_state": {"method": "r²SCAN+U+rVV10", "program": "dft", "energy_above_hull_meV_per_atom": 83, "magnetic_order": "antiferromagnetic"}, "notes_on_the_results": {"notes": ["By Löwdin's projections, Br1's p orbital along the axis of Vzz holds 1.90 electrons, and the two across it 1.76 each on average; Br2's p orbital along the axis of Vzz holds 1.94 electrons, and the two across it 1.77 each on average; Br3's p orbital along the axis of Vzz holds 1.75 electrons, and the two across it 1.88 each on average. These counts move charge from anions to cations, so they compare only between sites with like neighbours, and to about 0.03 electron. In our tests an imbalance of under 0.2 electron followed the gradient poorly.", "Where the asymmetry is near 1, Vzz's sign and axis say little."]}, "run_times": {"this_property": ["r²SCAN+U+rVV10 single point with electric field gradients (24 atoms, 54 k-points, spin-polarised): 43 s on 16 vCPUs (Intel Xeon).", "r²SCAN+U+rVV10 single point (24 atoms, 54 k-points, spin-polarised): 82 s on 16 vCPUs (Intel Xeon).", "Together these used 33 vCPU-minutes."]}}